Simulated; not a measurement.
{"formula": "Na4MnCl6F", "space_group": "I-4m2", "property": "band gap and magnetic moments under pressure", "method": {"name": "r²SCAN+U+rVV10 (U = 1.7 eV on Mn), from cells of slightly less and more volume with the shape and atoms relaxed, at 0 K", "program": "dft", "known_error": "In our tests of r²SCAN on nine mostly stiff crystals without moments, the gap's dE/d ln V was on average 1.0 eV from the measured one and its dE/dP 7 meV per GPa, though a soft crystal's error per GPa can be many times that, and those tests say nothing of a magnet's slopes."}, "notes": ["The remaining notes are on the crystal's structure and ground state.", "In our tests on five chlorides and bromides, the gap in r²SCAN with a U was up to 1.5 eV too narrow. We have tested no fluoride, whose gap may be several eV too narrow.", "r²SCAN+U+rVV10 can choose the wrong magnetic order, or give one to a crystal that really has none.", "With a U, an order of the d orbitals can distort a crystal far more than it really does."], "caution": "Some of these results are doubtful; see the notes after them.", "structure": {"cell": {"a": 8.695, "c": 7.705}, "sites": [["Na", "8i", 0.2964, 0, 0.5935], ["Mn", "2a", 0, 0, 0], ["Cl", "4e", 0, 0, 0.297], ["Cl", "8g", 0.2007, 0.2007, 0], ["F", "2c", 0, 0.5, 0.25]], "relaxed_in": "r²SCAN+U+rVV10 (U = 1.7 eV on Mn)", "starting_structure": "a calculated one, made by putting other elements into a structure from the Materials Project or the Crystallography Open Database and relaxing it with the learned potential PET-OMat"}, "values": {"gap_slope_with_pressure_meV_per_GPa": null, "gap_slope_with_log_volume_eV": null, "least_direct_gap_slope_with_log_volume_eV": null, "log_moment_slope_with_log_volume": null, "hydrostatic_bulk_modulus_GPa": null}, "ground_state": {"method": "r²SCAN+U+rVV10", "program": "dft", "energy_above_hull_meV_per_atom": 128, "band_gap_eV": 0.57, "magnetic_order": "antiferromagnetic"}, "notes_on_the_results": {"notes": ["Under pressure the cell has a strain that costs next to nothing, so no slope is given.", "A small strain leads to a lower energy, so the structure may be unstable, and these results are for it with its symmetry kept.", "The remaining notes are on the crystal's structure and ground state.", "The crystal's relaxation began in space group F-43m with 12 atoms in the primitive cell, and didn't keep that symmetry."]}, "run_times": {"this_property": ["r²SCAN+U+rVV10 relaxation in a fixed cell, 5 runs (24 atoms, 75 k-points, spin-polarised): from 2.2 min (10 steps) to 5.1 min (11 steps) on 16 vCPUs (Intel Xeon), summing to 16 min."]}}